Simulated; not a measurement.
{"formula": "BaAuScTe3", "space_group": "P2_1/m", "property": "lattice thermal conductivity", "of": {"temperature_K": 300}, "method": {"name": "harmonic phonons by finite displacements in r²SCAN+rVV10", "program": "Our DFT code for the forces and phonopy 4.13 for the interpolation, with our own scripts for the force constants and sums", "known_error": "In our tests of r²SCAN, 11 of 136 crystals with a measured structure had an imaginary mode, and in 7 crystals whose lowest mode was at 20i to 73i cm⁻¹, VASP's lay within 9 cm⁻¹ of it."}, "notes": ["Wavevectors q are in the reciprocal axes of the conventional cell.", "The values leave out spin–orbit coupling.", "The remaining notes are on the crystal's structure and ground state.", "The ground state's two gaps alone don't show whether spin–orbit coupling has inverted the bands.", "Without spin–orbit coupling, a narrow gap in r²SCAN+rVV10 of a compound of Sb, Te, Hg or Tl can be too wide as well as too narrow.", "With spin–orbit coupling a gap in r²SCAN+rVV10 is usually too narrow, unless the bands are inverted, so it needn't be nearer the real one than the gap without."], "structure": {"cell": {"a": 8.697, "b": 4.363, "c": 10.063, "beta": 105.86}, "sites": [["Ba", "2e", 0.2103, 0.25, 0.267], ["Au", "2e", 0.0779, 0.25, 0.5899], ["Sc", "2e", 0.6809, 0.25, 0.1584], ["Te", "2e", 0.1013, 0.25, 0.8709], ["Te", "2e", 0.5528, 0.25, 0.8548], ["Te", "2e", 0.7305, 0.25, 0.4548]], "relaxed_in": "r²SCAN+rVV10", "starting_structure": "a calculated one from the Alexandria database"}, "values": {"conductivity_W_per_m_K": null}, "ground_state": {"method": "r²SCAN+rVV10", "program": "our DFT code", "energy_above_hull_meV_per_atom": 18, "magnetic_order": "none"}, "notes_on_the_results": {"notes": ["No conductivity was calculated, since the Boltzmann equation needs every phonon to be real.", "There are imaginary modes at 4 of the 8 wavevectors that were calculated. The lowest calculated mode is 6i cm⁻¹ at q = (1/2, 0, 1/2). It has 92% of its kinetic energy on Au, and moves the atoms mostly along b. Au moves furthest. So the crystal would probably distort at 0 K, unless zero-point motion prevents it. Heat can make such a structure stable, which harmonic phonons can't show."]}, "run_times": {"this_property": ["Our DFT code, r²SCAN+rVV10 single point, 97 runs: from 15 s (12 atoms, 192 k-points) to 2.5 min (24 atoms, 96 k-points) on 16 vCPUs, summing to 1.9 h.", "Our DFT code, r²SCAN DFPT permittivity and Born charges with their ground state (12 atoms, 120 k-points, further k-points of its own for the field's response): 2.7 min on 16 vCPUs (AMD EPYC).", "phonopy, phonon spectrum and thermal properties from given force constants (12 atoms): 3 s on 4 vCPUs (AMD EPYC).", "phonopy, phonon density of states from given force constants (12 atoms): 2 s on 4 vCPUs (AMD EPYC).", "Together these used 31 vCPU-hours."]}}